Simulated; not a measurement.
{"step": "Mo(NH3)(OH)* → Mo(NH3)* + OH*", "face": "β-Mo₂N(001)", "about": "Part of a network of reactions for the thermal atomic layer deposition of Mo2N on itself. The slab was cut from the crystal at rev-vdW-DF2's lattice (a = 4.244, c = 7.987 Å), and is 10.3 Å thick, with its lowest 67% of atoms held and Mo and N outermost. In rev-vdW-DF2 it had the lowest surface energy of 12 endings with the film's own formula, of 8 low-index faces that aren't polar, each in its smallest cell. In rev-vdW-DF2's tests of this slab with Cl, CO and an adatom, a finer k-mesh than the energies' moved an energy of adsorption by up to 0.03 eV (1.3%), a wider cell (where the site was the same) by 0.01 eV (0.4%), and more held layers by 0.01 eV (0.6%), where the percentages are of those energies' mean size. In rev-vdW-DF2 3.5% of the bulk crystal's phonon modes are imaginary, down to 125i cm⁻¹, so it may distort, though this slab didn't. By that functional's static energies this ending would take up more N wherever the film is stable, so a lone fragment here binds to a face that would probably be partly covered. Vibrations are taken on a rigid slab, so by the reduced mass the stretch of a bond to one of its N, other than H's, can be a quarter or more too low. The film is taken to be this form of the crystal, though it may grow in another, or be amorphous.", "method": "Plane-wave PAW DFT in our DFT code. rev-vdW-DF2 made the structures and vibrations, from starts that learned potentials proposed, and r²SCAN+rVV10, optB88-vdW and RPBE are single points on those structures. optB88-vdW is close kin to rev-vdW-DF2, so their agreement shows little, and RPBE has no dispersion, so it binds large fragments too weakly. A star marks what is adsorbed. Each fragment is alone in its cell on a clean face, where a film that grows is crowded and rough. Energies are electronic, with no zero-point energy unless they say so. The slab is Mo72N36, with its lowest 72 atoms held, in a cell of 1.08 nm² by 27.5 Å, with a dipole correction. Its k-mesh is 2×2 shifted for structures and 3×3 shifted for energies, which are extrapolated from a Gaussian smearing of 0.2 eV. Each energy had a search for lower electronic states. rev-vdW-DF2's also tested for a magnet, and the other methods have spin only where it found one. Wavenumbers are with the slab held still, so by the reduced mass the stretch of a bond to one of its atoms is too low, by up to about half where that atom is much the lighter. Reactants and products are each at their lowest found, and apart, from runs that aren't among those timed here. Atoms count as bonded within 1.22 times the sum of their covalent radii plus 0.1 Å, and hollows of different stacking aren't told apart.", "search": "The learned potential PET-MAD began 18 scans and 40 guesses with the bonds half made, and refined the lowest, which it also tried at 24 other places. Another learned potential climbed from 32 copies of the lowest tops. DFT tried 2 of the lowest paths, and a lower one may exist. Moves between sites and conformers are taken to be faster than the step. One calculator jumped between all these structures, which is the likely cause of any warning on its trajectory's energy.", "known_errors": ["Against 15 barriers of small molecules on Ru, Rh, Ir and NiAl, derived from measurements (three are those of functionals that match molecular beams, one of them RPBE), the mean absolute error was 0.41 eV (46% of the mean size) in rev-vdW-DF2, 0.50 (55%) in r²SCAN+rVV10, 0.35 (39%) in optB88-vdW and 0.16 (18%) in RPBE. On average rev-vdW-DF2 put the 7 from the gas 0.56 eV (77%) too low, the 5 splittings on the surface 0.29 eV (31%) too low and the 3 recombinations 0.28 eV (22%) too high. In rev-vdW-DF2, 29 differences between them of over 0.2 eV (0.87 on average) were 58% off, and 86% had the right sign. So rev-vdW-DF2 missed our pass mark (0.2 eV and 25%, with differences under 50% off and 85% right in sign). RPBE met it. Trends between faces are barely tested. No measured case had a halogen, a precursor or a large ligand, or was on Mo or a silicide.", "In all 26 whole reactions that were checked against tabulated enthalpies (of metal halides, carbonyls and RuO₄), all four methods put the way from the gaseous precursor to the film too far uphill, by a mean 1.6 to 1.9 eV a molecule (47% to 57% of the mean size). Their spread doesn't show this error, and how it's shared among the steps is unknown.", "A random 162 steps were searched again on PET-MAD alone, about three times as hard and from another seed. In rev-vdW-DF2 its top was over 0.1 eV lower (about 14% of a typical barrier) in 24, and that much higher in 11. Only 10 of the lower ones were converged saddles that lead to the products, and those were at most 0.5 eV lower.", "As a test of the program alone, VASP made r²SCAN+rVV10 single points on the same structures for 1099 steps of smaller fragments without spin. Its barriers differed from our DFT code's by a mean 0.004 eV (0.6% of their mean size), and by at most 0.03."], "outcome": "The top is a saddle that was converged on DFT's forces, with a negative curvature along its mode. DFT relaxations from its two sides gave the structures before and after it. Those could stop at 0.05 eV/Å, so either may be a shelf and no true minimum.", "top_above_the_reactants_eV": {"r²SCAN+rVV10": 0.72, "optB88-vdW": 0.75, "RPBE": 0.69}, "reaction_energy_eV": {"rev-vdW-DF2": 0.47, "r²SCAN+rVV10": 0.53, "optB88-vdW": 0.53, "RPBE": 0.51, "range": "0.06 eV, 12% of their mean size (0.06 eV without RPBE)", "signs": "agree"}, "rates": {"about": "By transition-state theory, at kT/h over the highest in free energy of the top and the two sides, with no tunnelling, diffusion or count of equivalent paths. Where two fragments meet, a constant is per site, and is to be multiplied by both coverages. The adsorbate's atoms vibrate harmonically on a rigid slab, with imaginary modes and those under 50 cm⁻¹ raised to that, which understates the entropy of what is loosely bound.", "°C": [200, 300, 400], "forward": {"rev-vdW-DF2_zero_point_change_to_the_top_eV": -0.04, "rev-vdW-DF2_prefactor_over_the_top_at_300_°C_per_s": "1.2e+13", "log10_rate_constant_per_s": {"rev-vdW-DF2": [5.9, 7.2, 8.1], "r²SCAN+rVV10": [5.8, 7.1, 8.0], "optB88-vdW": [5.4, 6.8, 7.8], "RPBE": [6.1, 7.4, 8.3], "range": [0.7, 0.6, 0.5], "range_without_RPBE": [0.5, 0.4, 0.3]}}, "backward": {"rev-vdW-DF2_zero_point_change_to_the_top_eV": -0.02, "rev-vdW-DF2_prefactor_over_the_top_at_300_°C_per_s": "7.3e+11", "log10_rate_constant_per_s": {"rev-vdW-DF2": [9.5, 9.9, 10.2], "r²SCAN+rVV10": [10.1, 10.4, 10.6], "optB88-vdW": [9.7, 10.0, 10.3], "RPBE": [10.2, 10.5, 10.7], "range": [0.7, 0.6, 0.5], "range_without_RPBE": [0.6, 0.5, 0.4]}}}, "in_rev-vdW-DF2": {"apart": {"Mo(NH3)(OH)*": "Mo to 4 Mo; O to 1 Mo", "Mo(NH3)*": "Mo to 5 Mo", "OH*": "O to 2 Mo"}, "along_the_path": {"before": {"eV_against_the_top_on_the_structures_mesh": -0.65, "parting_Mo1–O6_Å": 2.11, "bonded": "Mo to 5 Mo; O to 1 Mo"}, "top": {"eV_against_the_top_on_the_structures_mesh": 0.0, "parting_Mo1–O6_Å": 3.04, "bonded": "Mo to 5 Mo; O to 1 Mo"}, "after": {"eV_against_the_top_on_the_structures_mesh": -0.44, "parting_Mo1–O6_Å": 3.44, "bonded": "Mo to 5 Mo; O to 2 Mo"}}, "at_the_top": {"bonds_to_the_slab_Å": {"Mo1–Mo(s)": [2.47, 2.49, 2.57, 2.67, 3.23], "O6–Mo(s)": [2.11]}, "own_bonds_Å": {"Mo1–N2": 2.23, "N2–H3": 1.02, "N2–H4": 1.04, "N2–H5": 1.02, "O6–H7": 0.98}, "bader_charge_e": -0.32, "bader_charges_e": {"Mo1": 0.25, "N2": -1.12, "H3": 0.38, "H4": 0.45, "H5": 0.38, "O6": -1.15, "H7": 0.5}, "work_function_eV": {"clean": 4.15, "with_it": 3.21}, "d_band_centre_of_the_bonded_atoms_when_clean_eV": -0.33, "largest_move_of_a_slab_atom_Å": 0.16, "wavenumbers_cm-1": "100i 61 110 127 140 163 192 234 363 378 395 541 651 726 1162 1568 1604 3091 3389 3454 3587", "structure_Å": "Mo1 0.00 0.00 1.16; N2 -0.60 -0.17 3.30; H3 0.05 -0.61 3.96; H4 -1.40 -0.82 3.13; H5 -0.96 0.69 3.73; O6 -2.32 -1.88 1.72; H7 -2.32 -2.84 1.94; Mo(s) 0.03 -0.04 -2.06; Mo(s) -1.59 -1.61 -0.24; Mo(s) 1.51 1.41 -0.22; Mo(s) -1.45 1.44 -0.23; Mo(s) 1.47 -1.59 -0.23"}}, "run_times": ["a search for a fragment's poses with the learned potential PET-MAD (115 atoms): 1,380 s on 16 vCPUs (AMD EPYC).", "a search for a step's saddles with the learned potential PET-MAD (115 atoms): 2,099 s on 16 vCPUs (Intel Xeon).", "rev-vdW-DF2 search for a saddle and its ends in our DFT code, with the learned potential PET-MAD choosing the steps, 2 runs (115 atoms): 345 to 1,591 s each on 16 vCPUs (AMD EPYC).", "rev-vdW-DF2 relaxation of a slab in our DFT code (108 atoms): 56 s on 16 vCPUs (AMD EPYC).", "rev-vdW-DF2 single point on a slab in our DFT code, with a search for lower electronic states, 3 runs (108 to 115 atoms): 31 to 1,487 s each on 16 vCPUs (AMD EPYC, Intel Xeon).", "r²SCAN+rVV10 single point on a slab in our DFT code, with a search for lower electronic states, 2 runs (108 to 115 atoms): 227 to 789 s each on 16 vCPUs (AMD EPYC, Intel Xeon).", "optB88-vdW single point on a slab in our DFT code, with a search for lower electronic states, 2 runs (108 to 115 atoms): 95 to 271 s each on 16 vCPUs (Intel Xeon).", "RPBE single point on a slab in our DFT code, with a search for lower electronic states, 2 runs (108 to 115 atoms): 73 to 122 s each on 16 vCPUs (AMD EPYC, Intel Xeon).", "searches for saddles and their ends with a learned potential, and not DFT (115 atoms): 27 s on one shared H100.", "rev-vdW-DF2 force constants of an adsorbate by finite differences in our DFT code, 2 runs (115 atoms): 369 to 605 s each on 16 vCPUs (AMD EPYC)."]}